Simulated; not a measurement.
{"material": "amorphous Hf₆₉Al₁₈Ti₁₃ oxide", "nominal_atomic_percent": {"Al": 6.19, "Hf": 23.71, "O": 65.64, "Ti": 4.47}, "how_its_cells_were_made": "The learned potential PET-MAD-S 1.6 cooled 6 melts of about 100 atoms (starting temperature 4200 to 4500 K) at 93 to 99 K/ps, with its pressure corrected to DFT's, to 45% of their starting temperature, and then to 300 K in a few ps. VASP, in r²SCAN+rVV10 without spin, then relaxed each glass's atoms and volume at 0 K. Springs kept the hot anions from pairing. So fast a quench leaves more disorder than a real glass has, and the composition may really crystallise or unmix.", "cells": 6, "density": {"method": "The volume that VASP's r²SCAN+rVV10 gave after the learned potential's quench.", "known_error": "It was 4% from the measured density (root mean square) in 45 oxide glasses and dense films.", "g_per_cm3": 7.97}, "thermal_conductivity": {"method": "Calculated by the harmonic theory of Allen and Feldman, in r²SCAN+rVV10 without spin, by our plane-wave PAW DFT code. That relaxed each cell's atoms again at its volume, to 0.003 eV/Å, and found its force constants by perturbation theory, at 500 eV and Γ. They were interpolated to 4×4×4 wavevectors, with the long-ranged forces of the Born charges. A mode's diffusivity sums its couplings to the others by the heat flux, and we gave that sum's delta function a Gaussian's standard deviation of 1.2 to 1.3 meV, which is four spacings of the lower half of the modes. The modes have Bose–Einstein statistics, and the structure is frozen at every temperature. Anharmonicity, the long free paths of sound waves, any electrons' heat and a film's interfaces are left out.", "known_error": "It usually reads low, and it failed its check on films. For about 55 bulk oxide glasses at room temperature, it gave a median 0.8 of the measured value, and 0.65 to 1.1 for eight in ten. About a quarter of those were measured as diffusivities, which we multiplied by our own heat capacities. For 19 oxide and nitride films the median was 0.8 too, but that range was 0.5 to 1.6, and it predicted the changes between one laboratory's films no better than assuming none. In–Zn and In–Ga–Zn oxides read 0.45 to 0.75, and no oxide of Hf or Zr could be checked. Other temperatures are nearly unchecked, and the cold values can be much lower still, as Si₃N₄'s was at 100 K.", "numerical_tests": "In tests on three to fourteen oxide cells each, other k-points, a higher cutoff or HSE06 moved the value at 300 K by under 2%. Twice the atoms moved Al₂O₃'s by 2%, and SiO₂'s by −1 ± 8%. VASP's force constants, with our own sum, agreed within 3% in two cells.", "cautions": ["Some of these results are doubtful; see the notes after them."], "at_300_k_w_per_m_k": 0.859, "its_standard_error_over_the_cells": 0.02, "by_cell_at_300_k_w_per_m_k": {"1": 0.89, "2": 0.819, "3": 0.9, "4": 0.941, "5": 0.811, "6": 0.794}, "thermal_diffusivity_at_300_k_mm2_per_s": 0.333, "by_temperature_w_per_m_k": {"100 K": 0.387, "150 K": 0.554, "200 K": 0.687, "250 K": 0.786, "300 K": 0.859, "400 K": 0.952, "500 K": 1.0, "600 K": 1.04}, "notes_on_the_results": {"cautions": ["In cell 2, some interpolated modes away from Γ are imaginary, and are left out."]}}, "minimum_thermal_conductivity": {"method": "Cahill and Pohl's formula, for comparison, with the speeds of sound from Voigt's averages of VASP's r²SCAN+rVV10 elastic constants. For those a learned potential proposed how the ions follow a strain.", "known_error": "For about 75 oxides and nitrides, the value at 300 K was a median 1.0 times the measured one, and 0.7 to 1.6 for eight in ten. Such cells' Young's moduli average about a fifth under the measured ones, so the speeds are probably a tenth low.", "longitudinal_and_transverse_speeds_km_per_s": [5.1, 2.68], "at_300_k_w_per_m_k": 0.99, "at_high_temperature_w_per_m_k": 1.1}, "thermodynamics": {"method": "Our harmonic sums over the same r²SCAN+rVV10 modes of our DFT code, at constant volume.", "known_error": "They weren't checked against measurements. They leave out anharmonicity, expansion, the glass transition and the configurational entropy.", "heat_capacity_j_per_g_k": {"100 K": 0.127, "150 K": 0.194, "200 K": 0.25, "250 K": 0.292, "300 K": 0.323, "400 K": 0.364, "500 K": 0.387, "600 K": 0.402}, "vibrational_entropy_at_300_k_j_per_k_and_mole_of_atoms": 18.7, "zero_point_energy_mev_per_atom": 72.2}, "vibrations": {"method": "Our sums over the same harmonic r²SCAN+rVV10 modes and Allen–Feldman diffusivities of our DFT code, with the cells pooled. A participation ratio is 1 where all atoms share a mode's energy equally.", "known_error": "They weren't checked against measurements. In four cells of various glasses, VASP's wavenumbers agreed within about 5 cm⁻¹ (root mean square). So small a cell describes the lowest band poorly, and overstates a localised mode's participation ratio.", "columns": ["per cent of the modes", "their mean diffusivity in mm²/s", "per cent of the conductivity at 300 K", "their mean participation ratio at Γ", "per cent of the infrared intensity at Γ, by the Born charges of every cell"], "by_wavenumber_per_cm": {"0 to 50": [1.4, 0.854, 5.0, 0.14, 0.1], "50 to 100": [7.1, 0.469, 13.4, 0.21, 0.7], "100 to 150": [8.9, 0.365, 12.8, 0.23, 1.5], "150 to 200": [8.0, 0.328, 10.1, 0.32, 2.9], "200 to 250": [7.5, 0.275, 7.7, 0.37, 5.7], "250 to 300": [7.3, 0.287, 7.4, 0.38, 9.1], "300 to 350": [7.0, 0.306, 7.2, 0.38, 10.5], "350 to 400": [7.0, 0.313, 6.9, 0.36, 11.8], "400 to 450": [7.1, 0.322, 6.7, 0.36, 10.5], "450 to 500": [6.7, 0.317, 5.8, 0.34, 10.3], "500 to 550": [6.8, 0.292, 4.9, 0.33, 10.2], "550 to 600": [5.9, 0.285, 3.8, 0.32, 7.2], "600 to 650": [4.4, 0.287, 2.6, 0.29, 6.3], "650 to 700": [3.7, 0.311, 2.1, 0.31, 3.7], "700 to 750": [3.8, 0.299, 1.8, 0.26, 2.5], "750 to 800": [3.3, 0.236, 1.1, 0.2, 2.6], "800 to 850": [2.1, 0.185, 0.5, 0.11, 1.9], "850 to 900": [1.2, 0.126, 0.2, 0.07, 1.5], "900 to 950": [0.6, 0.083, 0.0, 0.04, 0.5], "950 to 1000": [0.1, 0.049, 0.0, 0.02, 0.3]}}, "dielectric_response": {"method": "Perturbation theory in r²SCAN+rVV10 by our DFT code, on a shifted 2×2×2 mesh, with the ions' part from the harmonic modes at Γ. One soft mode can dominate that part in a cell, so these are medians over every cell.", "known_error": "These weren't themselves checked against measurements. In 356 oxide cells both constants were a median 2% above those of a method in VASP, whose static constant erred by about 25% against measured oxides. That one was 1.6 to 1.8 times too high for five of nine films with much La or Zr, and only 0.4 to 0.6 of the four highest measured constants, those of Nb₂O₅, SrTa₂O₆, LaLuO₃ and a bismuth borate.", "electronic_dielectric_constant": 4.32, "static_dielectric_constant": 18.8, "mean_born_charges_e": {"Al": 3.11, "Hf": 4.96, "O": -2.4, "Ti": 4.75}}, "run_times": ["r²SCAN+rVV10 relaxation, perturbation theory with a field and Allen–Feldman sums in our DFT code, 6 runs (99 to 102 atoms): 659 to 854 s each on 16 vCPUs (AMD EPYC)."]}